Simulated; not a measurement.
{"formula": "ZrTiRu", "space_group": "Cmcm", "property": "electric field gradients and quadrupole couplings", "method": {"name": "r²SCAN", "program": "dft", "known_error": "In our tests on 74 crystals, 83 quadrupole couplings of various elements lay typically 10% from the measured ones, and within 25% four times in five, though small ones can be far off."}, "notes": ["The gradients are for atoms at rest. Vzz is the tensor's principal value of largest size. A coupling is the size of eQVzz/h, for the isotope's tabulated quadrupole moment Q (Stone, IAEA, INDC(NDS)-0833, 2021)."], "caution": "Some of these results are doubtful; see the notes after them.", "structure": {"cell": {"a": 3.208, "b": 13.995, "c": 4.608}, "sites": [["Zr", "4c", 0, 0.0824, 0.25], ["Ti", "4c", 0, 0.7668, 0.25], ["Ru", "4c", 0, 0.4151, 0.25]], "relaxed_in": "r²SCAN", "starting_structure": "a calculated one from the Alexandria database"}, "values": {"sites": {"Zr": {"Vzz_1e21_V_per_m2": -3.38, "asymmetry": 0.88, "isotope": "91Zr", "quadrupole_coupling_size_MHz": 14.4, "highest_NQR_line_MHz": 3.88}, "Ti": {"Vzz_1e21_V_per_m2": 2.58, "asymmetry": 0.35, "Vzz_axis": "along c", "isotope": "49Ti", "quadrupole_coupling_size_MHz": 15.4, "highest_NQR_line_MHz": 3.26}, "Ru": {"Vzz_1e21_V_per_m2": -0.3, "asymmetry": 0.12, "isotope": "101Ru", "quadrupole_coupling_size_MHz": 3.28, "highest_NQR_line_MHz": 0.982}}}, "ground_state": {"method": "r²SCAN", "program": "dft", "energy_above_hull_meV_per_atom": 51, "magnetic_order": "none"}, "notes_on_the_results": {"notes": ["At Zr and Ru, a coarser mesh of k-points may change the gradient by up to a quarter, or by 0.04 × 10²¹ V/m² where it is small.", "Where the asymmetry is near 1, Vzz's sign and axis say little."]}, "run_times": {"this_property": ["r²SCAN single point with electric field gradients (6 atoms, 4,200 k-points): 16 s on 16 vCPUs (AMD EPYC).", "r²SCAN single point with electric field gradients (6 atoms, 1,800 k-points): 42 s on 4 vCPUs (Intel Xeon).", "Together these used 7.1 vCPU-minutes."]}}